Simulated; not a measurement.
{"formula": "SrS3O9", "space_group": "P2_1", "property": "orbital make-up of the electronic states", "method": {"name": "r²SCAN, with Löwdin's projections of the states", "program": "our DFT code", "known_error": "In our tests on 61 crystals, our DFT code and VASP agreed within 0.05 eV on a centre and 1 point on a share nine times in ten, but another choice of orbitals often changes a share by 10 to 60% of itself, and typically moves a centre by 0.1 eV, or by 0.3 for an early metal's d and 0.7 for a metal's p."}, "notes": ["Our DFT code projects the states on free atoms' orbitals, made orthogonal by Löwdin's method, and our own script averages over energy, so counts and shares are approximate.", "A shell's centre is the mean energy of the middle 80% of its filled states, over all its element's atoms, and its marks are the means around their 10% and 90% points. Its count includes its share of the bonds, so a formally empty shell has one too.", "What a shell has below the lowest energy that is counted, as in the 2s bands of N, O and F, is left out, so its count can be short.", "Energies are from the valence-band top, and states are counted down to −12 eV. A shell may have gaps between its marks, so its centre is a mean and needn't be a level. Weight in a distant band can pull a mark far out, and the centre too.", "The shares of the highest filled and the lowest empty state are means over any states that are degenerate with them. Those within 0.3 eV can differ, since a flatter band nearby can outweigh that state.", "The rest of the states lies in shells that aren't named, such as most elements' outer s, or in no orbital, as between the atoms. Most metals' empty p shells aren't projected on, so their neighbours' counts and shares take in part of that weight.", "The empty d shell of Sr is projected on for the shares, and not for the counts.", "The d shell of Sr is wide enough to take in part of the neighbours' states, so its weight in the filled states can be too high.", "The remaining notes are on the crystal's structure and ground state.", "The gap in r²SCAN is typically 20 to 30% too narrow, by our tests."], "caution": "The crystal's structure or ground state is in some doubt; see the notes after the results.", "values": {"filled_shells": {"S 3p": {"electrons_per_atom": 1.6, "centre_eV": -5.53, "lower_mark_eV": -9.2, "upper_mark_eV": -2.5}, "O 2p": {"electrons_per_atom": 4.8, "centre_eV": -2.84, "lower_mark_eV": -6.7, "upper_mark_eV": -0.5}}, "shares_within_0.3_eV_of_the_valence_band_top_percent": {"O 2p": 91, "S 3p": 3, "Sr 4d": 1, "the rest": 5}, "shares_within_0.3_eV_of_the_conduction_band_bottom_percent": {"S 3p": 53, "O 2p": 41, "Sr 4d": 1, "the rest": 5}, "shares_of_the_highest_filled_state_percent": {"O 2p": 89, "S 3p": 4, "the rest": 6}, "shares_of_the_lowest_empty_state_percent": {"S 3p": 54, "O 2p": 39, "Sr 4d": 3, "the rest": 5}}, "structure": {"cell": {"a": 7.148, "b": 7.63, "c": 8.639, "beta": 125.76}, "sites": [["Sr", "2a", 0.072, 0, 0.3409], ["S", "2a", 0.055, 1.0012, 0.7429], ["S", "2a", 0.3063, 0.3975, 0.2221], ["S", "2a", 0.4626, 0.8457, 0.178], ["O", "2a", 0.0729, 0.8232, 0.6951], ["O", "2a", 0.2013, 0.5246, 0.3095], ["O", "2a", 0.1754, 0.4395, 1.0213], ["O", "2a", 0.0475, 0.1339, 0.6187], ["O", "2a", 0.2781, 0.2213, 0.2657], ["O", "2a", 0.2167, 1.0451, 0.9436], ["O", "2a", 0.3544, 0.854, 0.2761], ["O", "2a", 0.335, 0.4553, 0.7405], ["O", "2a", 0.5417, 0.46, 0.332]], "relaxed_in": "r²SCAN", "starting_structure": "a calculated one from the Alexandria database"}, "ground_state": {"method": "r²SCAN", "program": "our DFT code", "energy_above_hull_meV_per_atom": 21, "magnetic_order": "none"}, "notes_on_the_results": {"notes": ["The remaining notes are on the crystal's structure and ground state.", "The crystal's relaxation moved far from the starting structure."]}, "run_times": {"this_property": ["Our DFT code, r²SCAN single point with density of states, 2 runs (26 atoms, 4×4×4 k-mesh, 8×8×8 k-mesh for the density of states): 94 s to 2.2 min each on 16 vCPUs (AMD EPYC).", "Of these, the runs added for the analysis of the shells (methods run: r²SCAN) used 36 vCPU-minutes.", "Of these, the runs added for the analysis of the band edges (methods run: r²SCAN) used 25 vCPU-minutes.", "A calculation may also rest on runs that weren't added for it."]}}